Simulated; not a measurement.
{"material": "Ge/Si₀.₉₆₈₇₅Ge₀.₀₃₁₂₅ on Si₀.₄₃₇₅Ge₀.₅₆₂₅(001)", "family": "junctions of silicon, germanium and tin", "design": {"substrate": "Si0.4375Ge0.5625", "face": "001", "first": "Ge", "second": "Si0.96875Ge0.03125"}, "junction": "Ge/Si₀.₉₆₈₇₅Ge₀.₀₃₁₂₅ on Si₀.₄₃₇₅Ge₀.₅₆₂₅(001)", "substrate": "Si0.4375Ge0.5625", "face": "001", "method": "VASP. Each layer is strained to the substrate's lattice and relaxed in r²SCAN+rVV10. Its band edges are HSE06's, plus the shift that spin–orbit coupling gives the valence edge in r²SCAN. A superlattice of the two, relaxed in r²SCAN, lines them up. An alloy's conduction edge is the centre of its lowest unfolded valley. Its valence edge comes from the centre of its cell's three top levels, split again by the standard three-band formula, with its parents' calculated splitting under this strain and the cell's own strength of spin–orbit coupling.", "check_against_measurements": {"summary": "Against 19 measured junctions on (001), the barrier for holes missed by 0.10 eV on average, which passed narrowly. Most were measured by only one laboratory each, 17 have pure silicon as one side, and only three differ in tin, by up to 10%. The four barriers for electrons all join silicon to alloys with at most 35% germanium, so those in germanium-rich or tin alloys are unchecked, as are junctions of germanium with its tin alloys, the (110) face and the gaps.", "properties": {"barrier for holes": {"bar": "met", "least_change_taken_as_resolved": "0.2 eV"}, "barrier for electrons": {"bar": "missed, with only four measured junctions against the six needed, though those were 0.05 eV off on average", "least_change_taken_as_resolved": "0.2 eV"}}}, "limits": "The atoms are at rest and the interfaces abrupt. Each layer is taken as coherent and uniform, whether or not it could be grown so. This method's gaps are mostly too small, by up to about 0.3 eV in cubic III–V compounds, 0.5 in cubic II–VI ones and 0.9 in ZnO, so it can close a narrow gap that is really open. Against the centre of the top levels in cells of 256 atoms, in r²SCAN without spin–orbit coupling, an alloy's valence edge was mostly within 0.04 eV, but up to 0.12 too low in alloys of very unlike anions, whose highest, partly localised level lay up to 0.18 above it. The small cell also mixes the valleys, so the conduction edge can lie 0.3 eV above the cell's lowest level, and is then uncertain by about 0.1.", "definition": "A barrier is the step in energy that a carrier meets in passing from the first layer into the second, as the mean of the superlattice's two interfaces. For electrons it is the second layer's conduction edge less the first's, and for holes the first layer's valence edge less the second's.", "barriers_eV": {"HSE06": {"electrons": -0.668, "holes": 0.642}, "HSE06 with spin–orbit coupling": {"electrons": -0.668, "holes": 0.737}}, "alignment_as_calculated": "of type II, with electrons in the second layer and holes in the first, whose edges lie 0.02 eV apart (within the method's error of touching)", "first_layer": {"material": "Ge", "cell": "four atoms", "unstrained_a_by_Vegards_law_A": 5.65, "mean_strain_in_plane_percent": -1.68, "strain_along_growth_axis_percent": 1.28, "mean_tensile_stress_in_plane_GPa": -2.6, "mean_bond_lengths_A": {"Ge–Ge": 2.43}, "band_gap_eV": {"HSE06": 0.785, "HSE06 with spin–orbit coupling": 0.688}, "HSE06_valleys_above_conduction_edge_eV": {"L": [0.0, 0.0, -0.0, -0.0], "Δ": [0.05, 0.05, 0.35], "Γ": [0.24], "X": [0.27, 0.27, 0.52]}, "r2SCAN_splitting_of_top_two_valence_bands_eV": 0.115, "structure_before_relaxing": {"cell_A": [[3.928, 0.0, 0.0], [0.0, 3.928, 0.0], [0.0, 0.0, 5.741]], "symbols": ["Ge", "Ge", "Ge", "Ge"], "positions_A": [[0.0, 0.0, 0.718], [1.964, 0.0, 2.153], [1.964, 1.964, 3.588], [0.0, 1.964, 5.023]]}, "structure_after_relaxing": {"cell_A": [[3.928, 0.0, 0.0], [0.0, 3.928, 0.0], [0.0, 0.0, 5.722]], "symbols": ["Ge", "Ge", "Ge", "Ge"], "positions_A": [[-0.0, 0.0, 0.715], [1.964, -0.0, 2.146], [1.964, 1.964, 3.576], [0.0, 1.964, 5.007]]}}, "second_layer": {"material": "Si0.96875Ge0.03125", "cell": "one special quasirandom structure of 32 atoms", "unstrained_a_by_Vegards_law_A": 5.439, "mean_strain_in_plane_percent": 2.13, "strain_along_growth_axis_percent": -1.69, "mean_tensile_stress_in_plane_GPa": 3.7, "mean_bond_lengths_A": {"Si–Ge": 2.407, "Si–Si": 2.374}, "band_gap_eV": {"HSE06": 0.759, "HSE06 with spin–orbit coupling": 0.757}, "HSE06_valleys_above_conduction_edge_eV": {"Δ": [0.35, 0.35, 0.0], "X": [0.47, 0.47, 0.17], "L": [1.09, 1.09, 1.09, 1.09], "Γ": [2.26]}, "splitting_of_top_two_valence_bands_from_its_parents_under_this_strain_eV": 0.252, "small_cells_own_highest_level_above_the_valence_edge_eV": 0.001, "structure_before_relaxing": {"cell_A": [[7.856, 0.0, 0.0], [0.0, 7.856, 0.0], [0.0, 0.0, 10.664]], "symbols": ["Si", "Si", "Si", "Si", "Si", "Si", "Si", "Si", "Si", "Si", "Si", "Si", "Si", "Si", "Si", "Si", "Si", "Si", "Si", "Si", "Si", "Si", "Si", "Si", "Si", "Si", "Si", "Si", "Si", "Ge", "Si", "Si"], "positions_A": [[0.0, 0.0, 0.667], [1.964, 0.0, 2.0], [1.964, 1.964, 3.333], [0.0, 1.964, 4.666], [0.0, 0.0, 5.999], [1.964, 0.0, 7.332], [1.964, 1.964, 8.665], [0.0, 1.964, 9.998], [0.0, 3.928, 0.667], [1.964, 3.928, 2.0], [1.964, 5.892, 3.333], [0.0, 5.892, 4.666], [0.0, 3.928, 5.999], [1.964, 3.928, 7.332], [1.964, 5.892, 8.665], [0.0, 5.892, 9.998], [3.928, 0.0, 0.667], [5.892, 0.0, 2.0], [5.892, 1.964, 3.333], [3.928, 1.964, 4.666], [3.928, 0.0, 5.999], [5.892, 0.0, 7.332], [5.892, 1.964, 8.665], [3.928, 1.964, 9.998], [3.928, 3.928, 0.667], [5.892, 3.928, 2.0], [5.892, 5.892, 3.333], [3.928, 5.892, 4.666], [3.928, 3.928, 5.999], [5.892, 3.928, 7.332], [5.892, 5.892, 8.665], [3.928, 5.892, 9.998]]}, "structure_after_relaxing": {"cell_A": [[7.856, 0.0, 0.0], [0.0, 7.856, 0.0], [0.0, 0.0, 10.694]], "symbols": ["Si", "Si", "Si", "Si", "Si", "Si", "Si", "Si", "Si", "Si", "Si", "Si", "Si", "Si", "Si", "Si", "Si", "Si", "Si", "Si", "Si", "Si", "Si", "Si", "Si", "Si", "Si", "Si", "Si", "Ge", "Si", "Si"], "positions_A": [[0.003, 0.0, 0.674], [1.964, 0.0, 2.005], [1.964, 1.961, 3.336], [0.004, 1.961, 4.674], [0.001, 0.0, 6.016], [1.964, 0.0, 7.352], [1.964, 1.963, 8.689], [0.003, 1.96, 10.031], [-0.0, 3.928, 0.668], [1.964, 3.928, 2.004], [1.964, 5.895, 3.336], [0.004, 5.895, 4.674], [0.025, 3.928, 5.996], [1.964, 3.928, 7.351], [1.964, 5.893, 8.689], [0.003, 5.896, 10.031], [3.925, 0.0, 0.674], [5.892, -0.0, 2.006], [5.892, 1.964, 3.342], [3.924, 1.961, 4.674], [3.927, -0.0, 6.016], [5.892, -0.0, 7.353], [5.892, 1.939, 8.709], [3.925, 1.96, 10.031], [3.928, 3.928, 0.668], [5.892, 3.928, 2.005], [5.892, 5.892, 3.342], [3.924, 5.895, 4.674], [3.903, 3.928, 5.996], [5.892, 3.928, 7.352], [5.892, 5.917, 8.709], [3.925, 5.896, 10.031]]}}, "superlattice_before_relaxing": {"cell_A": [[7.856, 0.0, 0.0], [0.0, 7.856, 0.0], [0.0, 0.0, 33.208]], "symbols": ["Ge", "Ge", "Ge", "Ge", "Ge", "Ge", "Ge", "Ge", "Ge", "Ge", "Ge", "Ge", "Ge", "Ge", "Ge", "Ge", "Ge", "Ge", "Ge", "Ge", "Ge", "Ge", "Ge", "Ge", "Ge", "Ge", "Ge", "Ge", "Ge", "Ge", "Ge", "Ge", "Ge", "Ge", "Ge", "Ge", "Ge", "Ge", "Ge", "Ge", "Ge", "Ge", "Ge", "Ge", "Ge", "Ge", "Ge", "Ge", "Si", "Si", "Si", "Si", "Si", "Si", "Si", "Si", "Si", "Si", "Si", "Si", "Si", "Si", "Si", "Si", "Si", "Si", "Si", "Si", "Si", "Si", "Si", "Si", "Si", "Si", "Si", "Si", "Si", "Ge", "Si", "Si", "Si", "Si", "Si", "Si", "Si", "Si", "Si", "Si", "Si", "Si", "Si", "Si", "Si", "Si", "Si", "Si"], "positions_A": [[0.0, 0.0, 0.715], [1.964, 0.0, 2.146], [1.964, 1.964, 3.576], [0.0, 1.964, 5.007], [0.0, 0.0, 6.438], [1.964, 0.0, 7.868], [1.964, 1.964, 9.299], [0.0, 1.964, 10.729], [0.0, 0.0, 12.16], [1.964, 0.0, 13.59], [1.964, 1.964, 15.021], [0.0, 1.964, 16.452], [0.0, 3.928, 0.715], [1.964, 3.928, 2.146], [1.964, 5.892, 3.576], [0.0, 5.892, 5.007], [0.0, 3.928, 6.438], [1.964, 3.928, 7.868], [1.964, 5.892, 9.299], [0.0, 5.892, 10.729], [0.0, 3.928, 12.16], [1.964, 3.928, 13.59], [1.964, 5.892, 15.021], [0.0, 5.892, 16.452], [3.928, 0.0, 0.715], [5.892, 0.0, 2.146], [5.892, 1.964, 3.576], [3.928, 1.964, 5.007], [3.928, 0.0, 6.438], [5.892, 0.0, 7.868], [5.892, 1.964, 9.299], [3.928, 1.964, 10.729], [3.928, 0.0, 12.16], [5.892, 0.0, 13.59], [5.892, 1.964, 15.021], [3.928, 1.964, 16.452], [3.928, 3.928, 0.715], [5.892, 3.928, 2.146], [5.892, 5.892, 3.576], [3.928, 5.892, 5.007], [3.928, 3.928, 6.438], [5.892, 3.928, 7.868], [5.892, 5.892, 9.299], [3.928, 5.892, 10.729], [3.928, 3.928, 12.16], [5.892, 3.928, 13.59], [5.892, 5.892, 15.021], [3.928, 5.892, 16.452], [0.003, 0.0, 17.841], [1.964, 0.0, 19.172], [1.964, 1.961, 20.503], [0.004, 1.961, 21.841], [0.001, 0.0, 23.183], [1.964, 0.0, 24.519], [1.964, 1.963, 25.855], [0.003, 1.96, 27.198], [7.856, 3.928, 17.835], [1.964, 3.928, 19.171], [1.964, 5.895, 20.503], [0.004, 5.895, 21.841], [0.025, 3.928, 23.162], [1.964, 3.928, 24.518], [1.964, 5.893, 25.855], [0.003, 5.896, 27.198], [3.925, 0.0, 17.841], [5.892, 0.0, 19.173], [5.892, 1.964, 20.509], [3.924, 1.961, 21.841], [3.927, 7.856, 23.183], [5.892, 0.0, 24.52], [5.892, 1.939, 25.876], [3.925, 1.96, 27.198], [3.928, 3.928, 17.835], [5.892, 3.928, 19.172], [5.892, 5.892, 20.509], [3.924, 5.895, 21.841], [3.903, 3.928, 23.162], [5.892, 3.928, 24.519], [5.892, 5.917, 25.876], [3.925, 5.896, 27.198], [0.003, 0.0, 28.535], [1.964, 0.0, 29.866], [1.964, 1.961, 31.198], [0.004, 1.961, 32.535], [7.856, 3.928, 28.529], [1.964, 3.928, 29.865], [1.964, 5.895, 31.198], [0.004, 5.895, 32.535], [3.925, 0.0, 28.535], [5.892, 0.0, 29.867], [5.892, 1.964, 31.203], [3.924, 1.961, 32.535], [3.928, 3.928, 28.529], [5.892, 3.928, 29.866], [5.892, 5.892, 31.203], [3.924, 5.895, 32.535]]}, "superlattice_after_relaxing": {"cell_A": [[7.856, 0.0, 0.0], [0.0, 7.856, 0.0], [0.0, 0.0, 33.208]], "symbols": ["Ge", "Ge", "Ge", "Ge", "Ge", "Ge", "Ge", "Ge", "Ge", "Ge", "Ge", "Ge", "Ge", "Ge", "Ge", "Ge", "Ge", "Ge", "Ge", "Ge", "Ge", "Ge", "Ge", "Ge", "Ge", "Ge", "Ge", "Ge", "Ge", "Ge", "Ge", "Ge", "Ge", "Ge", "Ge", "Ge", "Ge", "Ge", "Ge", "Ge", "Ge", "Ge", "Ge", "Ge", "Ge", "Ge", "Ge", "Ge", "Si", "Si", "Si", "Si", "Si", "Si", "Si", "Si", "Si", "Si", "Si", "Si", "Si", "Si", "Si", "Si", "Si", "Si", "Si", "Si", "Si", "Si", "Si", "Si", "Si", "Si", "Si", "Si", "Si", "Ge", "Si", "Si", "Si", "Si", "Si", "Si", "Si", "Si", "Si", "Si", "Si", "Si", "Si", "Si", "Si", "Si", "Si", "Si"], "positions_A": [[-0.0, 0.0, 0.695], [1.964, 0.0, 2.133], [1.964, 1.964, 3.566], [0.0, 1.964, 4.999], [-0.0, 0.0, 6.433], [1.964, -0.0, 7.866], [1.964, 1.964, 9.3], [0.0, 1.964, 10.733], [0.0, 0.0, 12.166], [1.964, -0.0, 13.6], [1.964, 1.964, 15.033], [-0.001, 1.965, 16.471], [-0.0, 3.928, 0.696], [1.964, 3.928, 2.134], [1.964, 5.892, 3.566], [0.0, 5.892, 4.999], [-0.0, 3.928, 6.432], [1.964, 3.928, 7.866], [1.964, 5.892, 9.3], [0.0, 5.892, 10.733], [0.0, 3.928, 12.166], [1.964, 3.928, 13.6], [1.964, 5.892, 15.033], [-0.001, 5.891, 16.471], [3.928, 0.0, 0.695], [5.892, 0.0, 2.133], [5.892, 1.964, 3.566], [3.928, 1.964, 4.999], [3.928, 0.0, 6.433], [5.892, 0.0, 7.867], [5.892, 1.964, 9.3], [3.928, 1.964, 10.733], [3.928, -0.0, 12.166], [5.892, -0.0, 13.599], [5.892, 1.964, 15.032], [3.929, 1.965, 16.471], [3.928, 3.928, 0.696], [5.892, 3.928, 2.134], [5.892, 5.892, 3.566], [3.928, 5.892, 4.999], [3.928, 3.928, 6.432], [5.892, 3.928, 7.866], [5.892, 5.892, 9.3], [3.928, 5.892, 10.733], [3.928, 3.928, 12.166], [5.892, 3.928, 13.599], [5.892, 5.892, 15.032], [3.929, 5.891, 16.471], [-0.002, -0.0, 17.847], [1.964, -0.0, 19.166], [1.964, 1.959, 20.504], [0.004, 1.96, 21.842], [0.001, -0.0, 23.184], [1.964, -0.0, 24.52], [1.964, 1.963, 25.855], [0.004, 1.96, 27.198], [7.855, 3.928, 17.85], [1.964, 3.928, 19.176], [1.964, 5.897, 20.504], [0.004, 5.896, 21.842], [0.025, 3.928, 23.163], [1.964, 3.928, 24.519], [1.964, 5.893, 25.855], [0.004, 5.896, 27.198], [3.93, -0.0, 17.847], [5.892, -0.0, 19.177], [5.892, 1.964, 20.513], [3.924, 1.96, 21.842], [3.927, 7.856, 23.184], [5.892, -0.0, 24.521], [5.892, 1.939, 25.877], [3.924, 1.96, 27.198], [3.929, 3.928, 17.85], [5.892, 3.928, 19.178], [5.892, 5.892, 20.513], [3.924, 5.896, 21.842], [3.903, 3.928, 23.163], [5.892, 3.928, 24.52], [5.892, 5.917, 25.877], [3.924, 5.896, 27.198], [0.005, 0.0, 28.536], [1.964, 0.0, 29.873], [1.964, 1.966, 31.201], [-0.001, 1.965, 32.526], [7.856, 3.928, 28.527], [1.964, 3.928, 29.863], [1.964, 5.89, 31.201], [-0.001, 5.891, 32.526], [3.923, 0.0, 28.536], [5.892, 0.0, 29.864], [5.892, 1.964, 31.198], [3.929, 1.965, 32.526], [3.928, 3.928, 28.527], [5.892, 3.928, 29.862], [5.892, 5.892, 31.198], [3.929, 5.891, 32.526]]}, "run_times": ["r²SCAN+rVV10 relaxation of a strained layer in VASP, 2 runs (4 to 32 atoms): 117 to 496 s each on 16 vCPUs (AMD EPYC, Intel Xeon).", "r²SCAN and HSE06 levels of a strained layer in VASP, 2 runs (4 to 32 atoms): 157 to 446 s each on 16 vCPUs (AMD EPYC).", "r²SCAN levels of a strained layer, without and with spin–orbit coupling, in VASP, 2 runs (4 to 32 atoms): 49 to 189 s each on 16 vCPUs (AMD EPYC, Intel Xeon).", "r²SCAN relaxation of the superlattice in VASP (96 atoms): 933 s on 60 vCPUs (Intel Xeon)."]}